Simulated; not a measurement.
{"formula": "NiHf3S6", "space_group": "R-3", "property": "Bader charges", "method": {"name": "r²SCAN, with Bader's analysis of the density", "program": "our DFT code", "known_error": "In our tests on over 100 crystals, our DFT code's and VASP's mean charges of an element differed by 0.01 e in the median, and by about 0.3 e at most, in perchlorates, where our DFT code's match a calculation with all the electrons."}, "notes": ["A Bader charge is not an oxidation state: in a salt it's usually smaller, and in an alloy it also counts how the atoms share the space.", "Our own script averages the atoms' charges, and gives any maximum of the density on a bond between two like atoms of a non-metal or metalloid to those atoms.", "Electrons between the atoms, as in an electride, count as an atom's unless the density has a maximum there.", "The values leave out spin–orbit coupling.", "The remaining notes are on the crystal's structure and ground state.", "Without a U, r²SCAN can turn an insulating sulfide or selenide with moments into a metal, as r²SCAN did GaV₄S₈ in our tests, though most such metals had no gap in HSE06 either.", "r²SCAN can give a metal moments that are too large, or that the real one lacks, and can choose the wrong order."], "structure": {"cell": {"a": 6.192, "c": 17.407}, "sites": [["Ni", "3a", 0, 0, 0], ["Hf", "3b", 0, 0, 0.5], ["Hf", "6c", 0, 0, 0.1728], ["S", "18f", 0.0046, 0.3268, 0.0809]], "relaxed_in": "r²SCAN", "starting_structure": "a calculated one from the Alexandria database"}, "values": {"mean_charges_e": {"Ni": 0.62, "Hf": 2.11, "S": -1.16}, "mean_basin_volumes_Å3": {"Ni": 11.0, "Hf": 12.3, "S": 24.2}}, "ground_state": {"method": "r²SCAN", "program": "our DFT code", "energy_above_hull_meV_per_atom": 77, "magnetic_order": "antiferromagnetic"}, "run_times": {"this_property": ["Our DFT code, r²SCAN single point with Bader charges (20 atoms, 224 k-points, spin-polarised): 5.9 min on 16 vCPUs (AMD EPYC)."]}}